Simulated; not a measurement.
{"formula": "BaSr2ZrO5", "space_group": "Immm", "property": "effective masses", "method": {"name": "r²SCAN without spin–orbit coupling or phonons, as the bare bands' conductivity masses, averaged over each edge's carriers at 300 K", "program": "The DFT code and BoltzTraP2 26.3.1", "known_error": "In our tests against HSE06 with spin–orbit coupling, r²SCAN's mean masses were 8% off for the electrons of 12 semiconductors and 13% off for the holes of nine, which were mostly too light."}, "notes": ["A carrier's mass is the harmonic mean over directions.", "The distance to the next band is the least at one k-point, among the states within 0.1 eV of the edge.", "Coordinates of k are in the reciprocal axes of the conventional cell.", "The remaining notes are on the crystal's structure and ground state.", "The gap in r²SCAN is typically 20 to 30% too narrow, by our tests."], "structure": {"cell": {"a": 4.08, "b": 6.102, "c": 11.984}, "sites": [["Ba", "2a", 0, 0, 0], ["Sr", "4j", 0.5, 0, 0.2838], ["Zr", "2c", 0.5, 0.5, 0], ["O", "2d", 0.5, 0, 0.5], ["O", "8l", 0, 0.2381, 0.3708]], "relaxed_in": "r²SCAN", "starting_structure": "a calculated one from the Alexandria database"}, "values": {"electron_mass_mₑ": 1.1, "electron_masses_by_direction_mₑ": {"along c": 0.55, "along b": 1.3, "along a": 3.8}, "electron_density_of_states_mass_mₑ": 1.3, "effective_density_of_conduction_states_at_300_K_per_cm3": 3.6e+19, "conduction_bottom_at": "zone-boundary point k = (0, 0, 1)", "distance_to_the_next_conduction_band_eV": 1.22, "hole_mass_mₑ": 2.8, "hole_masses_by_direction_mₑ": {"along b": 1.1, "along a": 13, "along c": 17}, "hole_density_of_states_mass_mₑ": 7.9, "effective_density_of_valence_states_at_300_K_per_cm3": 5.5e+20, "valence_top_at": "near k = (0.2, 0, 1)", "distance_to_the_next_valence_band_eV": 0.0}, "ground_state": {"method": "r²SCAN", "program": "dft", "energy_above_hull_meV_per_atom": 58, "magnetic_order": "none"}, "run_times": {"this_property": ["r²SCAN single point with band energies (9 atoms, 72 k-points, bands at 66 k-points): 13 s on 4 vCPUs (AMD EPYC).", "r²SCAN single point with band energies, 4 runs (9 atoms, 72 k-points): from 8 s (bands at 255 k-points) to 13 s (bands at 281 k-points) on 16 vCPUs (AMD EPYC), summing to 38 s.", "BoltzTraP2, band interpolation and Boltzmann transport (9 atoms, 5 bands, 566 irreducible k-points): 8 s on 4 vCPUs (AMD EPYC).", "Together these used 12 vCPU-minutes."]}}